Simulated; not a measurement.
{"step": "Si–Si + H₂ → Si–H + H–Si", "site": "a vacancy of O", "place": "0.3 Å into the Si₀.₅Ge₀.₅ from interface 1, the upper (001) face of Si₀.₅Ge₀.₅ under SiO₂", "stack": "HfO₂/SiO₂ on Si₀.₅Ge₀.₅(001)", "series": ["the reactions of one O vacancy (at O99, a vacancy of O) in a stack of HfO₂/SiO₂ on Si₀.₅Ge₀.₅(001), by the reagent", "Si–Si + H₂ → Si–H + H–Si, at the vacancy that O99 leaves in a stack of HfO₂/SiO₂ on Si(001), and in stacks of the same bonding, by the channel's share of Ge"], "model": "The clean cell has 289 atoms and is 10.9 × 10.9 Å in the plane. It repeats 16 Å of Si₀.₅Ge₀.₅, 6 Å of amorphous SiO₂, 10 Å of amorphous HfO₂ and 6 Å of amorphous SiO₂, with no vacuum. The cell is a periodic stack of 16 Å of Si₀.₅Ge₀.₅(001), at Si's r²SCAN lattice in the plane, and 10 Å of amorphous HfO₂, of about 9.5 g/cm³, with 6 Å of amorphous SiO₂ between them on each side. The alloy is ordered, and its outermost plane on each face is all Si. The channel's two faces have 24 Si–O and 4 Si–H bonds, and 2 Si–Si between their own atoms. The film has just enough oxygen to close every shell. The learned potentials NEP89 and PET-MAD melted the film and cooled it over about 160 ps, with restraints that kept the faces' chosen bonds, the layers and a small dipole, and kept it from crystallising. It was chosen from several such quenches for a clean gap and a weak field in the channel, in r²SCAN, as HfO₂/SiO₂ on Si(001), whose elements were then changed. r²SCAN made and undid 12 defects in it, to let it settle, and relaxed its atoms and its period. A real interface has many local structures, and this is only one model.", "method": "Plane-wave PAW DFT in our DFT code, with waves that fade out about a cutoff of 510 eV and end at 561, the one k-point (¼, ¼, ¼) and 0.01 eV of Gaussian smearing. A model of springs sketched routes for this step, with its possible partners and the sides from which they meet. A learned potential followed those, and proposed 3 routes. The meta-GGA r²SCAN took a single point at each one's top, and relaxed the ends of each, with all atoms free in a fixed lattice. It ran a climbing-image nudged elastic band of five inner images on 2 of them, and the one with about the lowest top is given, with a preference for the named bonds and for low ends. The screened hybrid HSE06 then relaxed that route's ends and band again. The values in the double range-separated hybrid HISS are single points on HSE06's structures. The values in r²SCAN+rVV10 and the GGA RPBE are single points on r²SCAN's structures. The periodic images of each stage's fitted dipole are removed by this study's own model of layered dielectrics. Every functional's start, top and end were solved with a search for lower electronic states. This is one step at one site of one model, and another mechanism can be lower. The energies have no vibrations, tunnelling or temperature.", "known_errors": "Against 10 measured activation energies of H₂'s reaction with dangling bonds and of the H's loss, with zero-point terms, HSE06 was 0.35 eV off on average (16% of their size). That missed our marks, but beat predicting no change between like cases. The others' mean misses were: HISS 0.36 eV (17%), r²SCAN 0.39 eV (18%). At the Si and Ge of a channel, its barriers counted from H₂ in the gas were on average 0.33 eV too low (21%), and its energies to free an H atom 0.48 eV too high (18%). Some of the measured barriers count from H₂ dissolved in the oxide, which could move that first error by 0.1 eV (6%) either way. Those are all in Si, SiGe, SiC or SiO₂, and no other material's, passivant's or step's energy was checked. In 162 cases drawn at random, a wider search from another seed found a top over 0.1 eV lower in r²SCAN for 11, by up to 1.05 eV (65% of its barrier). In 124 cases, VASP's r²SCAN barrier on the same structures differed by 0.01 eV on average (0.9%). A site alone was relaxed once from the clean stack's structure, with no search for lower forms. ", "conventions": "The reaction energy is the end's less the start's. Each is this route's own local minimum, with the reactants or the products side by side, and their lowest form can lie well under it. Atoms keep their numbers in the clean stack, but for added ones and the site's own H, which follow those, and z runs across the layers. Each near atom is given in one periodic image, so a bond may cross the cell's edge. An IAO charge is an atom's charge in our DFT code's intrinsic atomic orbitals.", "bonds_in_HSE06": {"broken": ["Si95–Si96", "Hf140–H290", "H290–H291"], "formed": ["Si95–H291", "Si96–H290"]}, "barrier_eV": {"HSE06": 2.42, "HISS": 2.56, "r²SCAN": 2.37, "r²SCAN+rVV10": 2.37, "RPBE": 2.43}, "reverse_barrier_eV": {"HSE06": 1.59, "HISS": 1.79, "r²SCAN": 1.5, "r²SCAN+rVV10": 1.48, "RPBE": 1.39}, "reaction_energy_eV": {"HSE06": 0.83, "HISS": 0.77, "r²SCAN": 0.87, "r²SCAN+rVV10": 0.89, "RPBE": 1.04}, "eV over the neutral site alone and H₂ in the gas": {"start": {"HSE06": -0.2, "HISS": -0.24, "r²SCAN": -0.25, "r²SCAN+rVV10": -0.35, "RPBE": 0.01}, "top": {"HSE06": 2.22, "HISS": 2.32, "r²SCAN": 2.12, "r²SCAN+rVV10": 2.02, "RPBE": 2.44}, "end": {"HSE06": 0.63, "HISS": 0.53, "r²SCAN": 0.62, "r²SCAN+rVV10": 0.54, "RPBE": 1.05}}, "agreement_of_the_functionals": {"spread_of_the_barrier": "0.19 eV, or 8% of HSE06's barrier", "all_give_the_reaction_energy_one_sign": true}, "paths": {"HSE06": {"distance_along_it_angstrom": [0.0, 1.66, 3.53, 5.02, 6.11, 7.35, 8.48], "uncorrected_energy_eV": [0.0, 0.16, 0.43, 2.42, 1.25, 0.9, 0.83], "lengths_angstrom": {"Si95–Si96": [2.48, 2.48, 2.5, 2.89, 3.33, 3.41, 3.45], "Si95–H291": [4.49, 3.52, 2.59, 1.81, 1.54, 1.5, 1.5], "Si96–H290": [4.7, 3.74, 2.65, 1.66, 1.51, 1.48, 1.47], "Hf140–H290": [2.35, 3.13, 4.16, 4.79, 4.77, 4.99, 5.33], "H290–H291": [0.76, 0.75, 0.74, 1.15, 2.01, 1.98, 1.93]}}, "r²SCAN": {"distance_along_it_angstrom": [0.0, 1.23, 2.63, 3.84, 5.1, 6.55, 8.4], "uncorrected_energy_eV": [0.0, 0.14, 0.23, 0.59, 2.37, 1.04, 0.87], "lengths_angstrom": {"Si95–Si96": [2.48, 2.48, 2.49, 2.52, 2.9, 3.33, 3.46], "Si95–H291": [4.48, 3.75, 3.06, 2.44, 1.82, 1.53, 1.49], "Si96–H290": [4.75, 4.01, 3.23, 2.54, 1.67, 1.5, 1.47], "Hf140–H290": [2.35, 2.86, 3.68, 4.28, 4.79, 4.84, 5.34], "H290–H291": [0.76, 0.75, 0.74, 0.75, 1.15, 2.04, 1.93]}}}, "hydrogen's_vibrations_in_r²SCAN": {"moving_atoms_with_all_others_held": ["H290", "H291"], "harmonic_modes_per_cm": {"start": [185, 229, 345, 535, 904, 4202], "top": ["1163i", 676, 825, 1004, 1442, 1779], "end": [419, 686, 799, 1128, 2041, 2207], "H₂ in the gas": [4437]}, "zero_point_energy_to_add_eV": {"barrier": {"H": -0.042, "D": -0.029}, "top_over_H₂_in_the_gas": {"H": 0.08, "D": 0.06}, "reverse_barrier": {"H": -0.096, "D": -0.068}, "reaction_energy": {"H": 0.055, "D": 0.039}}}, "rates": {"about": "Estimates as (kT/h) exp(−barrier/kT), with any zero-point term above, and with no entropy or tunnelling. They are for atoms that already lie as at that end, so the supply of a reactant isn't in them. A barrier under 0.15 eV has none, nor has a path with no top between its ends, or an end that is held or that lies over a dip. The isotope ratio is from the harmonic partition functions of the modes above. An error of 0.1 eV is a factor of 18 at 125 °C, and of 6 at 400 °C.", "forward at 125 °C": {"log10_per_second": {"HSE06": -17.2, "HISS": -19.0, "r²SCAN": -16.5, "r²SCAN+rVV10": -16.5, "RPBE": -17.3}, "spread_in_decades": 2.5, "rate_over_that_with_D_for_every_moving_H": 2.7}, "forward at 400 °C": {"log10_per_second": {"HSE06": -4.7, "HISS": -5.7, "r²SCAN": -4.3, "r²SCAN+rVV10": -4.3, "RPBE": -4.7}, "spread_in_decades": 1.4, "rate_over_that_with_D_for_every_moving_H": 2.2}, "reverse at 125 °C": {"log10_per_second": {"HSE06": -6.0, "HISS": -8.5, "r²SCAN": -4.9, "r²SCAN+rVV10": -4.6, "RPBE": -3.5}, "spread_in_decades": 5.0, "rate_over_that_with_D_for_every_moving_H": 2.6}, "reverse at 400 °C": {"log10_per_second": {"HSE06": 2.0, "HISS": 0.5, "r²SCAN": 2.6, "r²SCAN+rVV10": 2.8, "RPBE": 3.5}, "spread_in_decades": 3.0, "rate_over_that_with_D_for_every_moving_H": 1.9}}, "electrons_in_HSE06": {"gap of Si₀.₅Ge₀.₅, eV": 0.74, "start": {"iao_charges": {"H290": 0.05, "H291": 0.04, "Si96": 0.57, "Si95": 0.59}}, "top": {"iao_charges": {"H290": -0.12, "H291": 0.04, "Si96": 0.72, "Si95": 0.6}}, "end": {"iao_charges": {"H290": -0.13, "H291": -0.16, "Si96": 0.71, "Si95": 0.74}}}, "ends_in_HSE06": {"start": [{"atom": "H290", "bonds_angstrom": {"H291": 0.758, "Hf140": 2.354}, "bond_angles_degrees": [83.5]}, {"atom": "H291", "bonds_angstrom": {"H290": 0.758}}, {"atom": "Si96", "bonds_angstrom": {"O107": 1.677, "Si88": 2.388, "Ge87": 2.47, "Si95": 2.477}, "bond_angles_degrees": [98.3, 101.0, 105.8, 112.1, 114.6, 122.9]}, {"atom": "Si95", "bonds_angstrom": {"O106": 1.647, "Ge84": 2.39, "Ge85": 2.426, "Si96": 2.477}, "bond_angles_degrees": [103.5, 103.5, 106.0, 112.1, 112.9, 118.9]}], "end": [{"atom": "H290", "bonds_angstrom": {"Si96": 1.473}}, {"atom": "H291", "bonds_angstrom": {"Si95": 1.497}}, {"atom": "Si96", "bonds_angstrom": {"H290": 1.473, "O107": 1.664, "Si88": 2.414, "Ge87": 2.519}, "bond_angles_degrees": [96.2, 96.4, 108.4, 112.2, 118.3, 127.1]}, {"atom": "Si95", "bonds_angstrom": {"H291": 1.497, "O106": 1.637, "Ge84": 2.324, "Ge85": 2.372}, "bond_angles_degrees": [92.4, 92.7, 110.3, 110.9, 119.3, 123.6]}]}, "near_atoms_in_HSE06_angstrom": {"start": {"H291": [-1.53, 0.39, 3.23], "H290": [-1.4, 1.09, 2.98], "Si96": [1.41, 0.21, -0.68], "Si95": [-0.49, -1.38, -0.77], "O106": [-1.13, -1.7, 0.71], "O107": [2.08, 0.41, 0.84], "Ge87": [0.38, 2.06, -1.95], "Ge84": [-2.34, -0.5, -2.01], "Si160": [-1.14, -2.67, 1.99], "Si88": [3.01, -0.59, -2.26], "O169": [-0.58, -1.84, 3.26], "Si92": [-3.37, 1.4, -0.89], "H104": [-1.31, 3.53, 0.46], "Ge79": [-0.97, 0.78, -3.56], "Ge85": [0.38, -3.22, -2.09], "Si175": [3.11, 0.05, 2.06], "O220": [-0.01, -3.78, 1.74], "O242": [2.39, 0.31, 3.52], "O103": [-4.18, 1.31, 0.57], "O129": [3.5, -1.51, 1.92], "Si80": [1.7, -1.95, -3.65], "O97": [3.22, -3.3, -0.49], "O201": [0.14, 2.72, 3.88], "Si91": [4.27, -2.16, -1.1], "Ge71": [0.35, -0.6, -5.05], "H102": [5.01, -1.5, -0.01], "Si282": [-0.17, -2.23, 4.77], "O101": [-3.47, -4.1, 0.25], "Hf140": [-0.56, 1.4, 5.16], "Si76": [-3.6, -1.88, -3.57], "O139": [-0.19, -0.75, 5.45], "O173": [-2.39, 0.83, 5.86], "O143": [-3.29, -1.63, 5.58], "Si135": [-3.54, -0.21, 6.3]}, "top, those over 0.1 Å from the start": {"H291": [0.0, 0.0, 0.0], "H290": [0.25, 1.0, 0.51], "Si96": [1.44, 0.5, -0.55], "Si95": [-0.64, -1.48, -0.82], "O106": [-1.24, -1.85, 0.67], "O107": [2.38, 0.44, 0.82], "Ge87": [0.32, 2.09, -2.06], "Si88": [2.96, -0.56, -2.18], "Si175": [3.26, 0.03, 2.12], "O220": [-0.02, -3.81, 1.84]}, "end, those over 0.1 Å from the start": {"H291": [0.12, -0.7, -1.4], "H290": [0.8, -0.38, 0.38], "Si96": [1.72, 0.43, -0.42], "Si95": [-0.88, -1.74, -1.02], "O106": [-1.15, -1.74, 0.59], "O107": [2.71, 0.88, 0.84], "Ge87": [0.37, 1.95, -1.9], "Ge84": [-2.6, -0.63, -2.12], "Si88": [2.95, -0.65, -2.2], "O169": [-0.56, -1.74, 3.19], "H104": [-1.4, 3.43, 0.46], "Ge79": [-1.05, 0.68, -3.51], "Ge85": [0.3, -3.45, -2.16], "Si175": [3.4, 0.21, 2.16], "O242": [2.53, 0.42, 3.54], "O103": [-4.05, 1.26, 0.61], "O129": [3.6, -1.38, 1.92], "Si80": [1.61, -2.02, -3.59], "O97": [3.15, -3.35, -0.53], "Ge71": [0.28, -0.68, -5.02], "H102": [5.01, -1.63, -0.03], "Si282": [-0.14, -2.15, 4.71], "Si76": [-3.76, -1.98, -3.69]}}, "other_routes_in_r²SCAN": ["Its top lies 0.10 eV over the given one's."], "run_times": ["r²SCAN relaxation in our DFT code (289 atoms): 192 s on 16 vCPUs (AMD EPYC).", "r²SCAN single point with a search for lower states in our DFT code, 2 runs (288 to 289 atoms): 392 to 777 s each on 32 vCPUs (Intel Xeon).", "sketches of the reaction's routes from a model of springs: 4 s on 2 vCPUs (AMD EPYC).", "searches for saddles and their ends with a learned potential, and not DFT (290 atoms): 32 s on one shared H100.", "r²SCAN single point in our DFT code, 3 runs (290 atoms): 140 to 281 s each on 16 vCPUs (Intel Xeon).", "r²SCAN relaxation of a reaction's end in our DFT code, 6 runs (290 atoms): 240 to 966 s each on 16 vCPUs (AMD EPYC, Intel Xeon).", "r²SCAN elastic band in our DFT code, 2 runs (290 atoms): 1,490 to 4,563 s each on 32 vCPUs (AMD EPYC, Intel Xeon).", "r²SCAN single point with a search for lower states in our DFT code, 3 runs (290 atoms): 22 to 37 s each on one H100.", "r²SCAN relaxation of a reaction's end in our DFT code (288 atoms): 26 s on one H100.", "HSE06 relaxation in our DFT code (289 atoms): 46 s on one H200.", "HSE06 single point with a search for lower states in our DFT code (289 atoms): 80 s on one H200.", "HSE06 relaxation of a reaction's end in our DFT code, 3 runs (288 to 290 atoms): 25 to 30 s each on one H100.", "HSE06 elastic band in our DFT code (290 atoms): 238 s on one H100.", "HSE06 single point with a search for lower states in our DFT code, 4 runs (288 to 290 atoms): 83 to 99 s each on one H100.", "HISS single point with a search for lower states in our DFT code, 4 runs (288 to 290 atoms): 100 to 102 s each on one H100.", "HISS single point with a search for lower states in our DFT code (289 atoms): 98 s on one H200.", "RPBE single point with a search for lower states in our DFT code, 3 runs (290 atoms): 14 to 15 s each on one H100.", "RPBE single point with a search for lower states in our DFT code, 2 runs (288 to 289 atoms): 175 to 214 s each on 32 vCPUs (Intel Xeon).", "r²SCAN+rVV10 single point with a search for lower states in our DFT code, 3 runs (290 atoms): 16 to 18 s each on one H100.", "r²SCAN+rVV10 single point with a search for lower states in our DFT code, 2 runs (288 to 289 atoms): 146 to 162 s each on 32 vCPUs (AMD EPYC).", "r²SCAN displacements of hydrogen in our DFT code, 3 runs (290 atoms): 673 to 2,025 s each on 16 vCPUs (AMD EPYC, Intel Xeon)."]}